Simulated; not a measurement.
{"formula": "BaAgIn4", "space_group": "Cmcm", "property": "plasma frequency and Fermi velocity", "method": {"name": "r²SCAN", "program": "The DFT code and BoltzTraP2 26.3.1", "known_error": "In our tests on 28 metals, its plasma frequencies missed the measured ones by 13% in the median and were mostly too high, most of all in the magnets Fe and FeSn, at 1.7 and 2.6 times the measured."}, "notes": ["BoltzTraP2 interpolated the bands from 763 irreducible k-points. The sums over the Fermi surface are at 300 K, without spin–orbit coupling. The plasma frequency is Drude's, unscreened. All electrons are taken to have one mean free path λ, which isn't calculated. Correlations that make electrons heavier are left out."], "values": {"plasma_frequency_eV": 4.2, "rms_fermi_velocity_1e5_m_per_s": 7.49, "resistivity_times_mean_free_path_1e-16_ohm_m2": 22.8, "lowest_plasma_frequency_eV": 3.82, "highest_plasma_frequency_eV": 4.78, "resistivity_times_mean_free_path_along_best_axis_1e-16_ohm_m2": 18.4, "resistivity_times_mean_free_path_along_worst_axis_1e-16_ohm_m2": 26.2}, "structure": {"cell": {"a": 4.796, "b": 17.776, "c": 7.67}, "sites": [["Ba", "4c", 0, 0.3785, 0.25], ["Ag", "4c", 0, 0.7262, 0.25], ["In", "4a", 0, 0, 0], ["In", "4c", 0, 0.5691, 0.25], ["In", "8f", 0, 0.1809, 0.0548]], "relaxed_in": "r²SCAN", "starting_structure": "a calculated one from the Alexandria database"}, "ground_state": {"method": "r²SCAN", "program": "dft", "energy_above_hull_meV_per_atom": 56, "magnetic_order": "none"}, "notes_on_the_results": {"notes": ["The plasma frequency is 4.78 eV along a, 3.92 along b and 3.82 along c, with a root mean square of 4.20. On their own k-mesh, these sums have 0.33 states per eV and atom at the Fermi level.", "The resistivity times λ is 18.4 × 10⁻¹⁶ Ω m² along a, 25.7 along c and 26.2 along b, with a harmonic mean of 22.8."]}, "run_times": {"this_property": ["r²SCAN single point with band energies, 7 runs (12 atoms, 160 k-points): from 11 s (bands at 51 k-points) to 35 s (bands at 763 k-points) on 16 vCPUs (AMD EPYC), summing to 2.9 min.", "BoltzTraP2, band interpolation and Boltzmann transport, 4 runs (12 atoms, 7 bands): from 7 s (51 irreducible k-points) to 11 s (763 irreducible k-points) on 4 vCPUs (AMD EPYC), summing to 34 s.", "Together these used 48 vCPU-minutes."]}}